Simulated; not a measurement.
{"formula": "Pr2O2IBr", "space_group": "P4mm", "property": "effective masses", "method": {"name": "r²SCAN+rVV10 without spin–orbit coupling or phonons, as the bare bands' conductivity masses, averaged over each edge's carriers at 300 K", "program": "Our DFT code and BoltzTraP2 26.3.1", "known_error": "We have no test with 4f electrons in the core, and in our tests against HSE06 with spin–orbit coupling, r²SCAN's mean masses were 8% off for the electrons of 12 semiconductors and 13% off for the holes of nine, which were mostly too light."}, "notes": ["A carrier's mass is the harmonic mean over directions.", "The distance to the next band is the least at one k-point, among the states within 0.1 eV of the edge.", "Spin–orbit coupling on its heavy atoms can change the masses markedly.", "Real 4f levels, which are left out, can lie within the gap, and then take the place of a band edge.", "The remaining notes are on the crystal's structure and ground state.", "Pr is calculated as trivalent, with its 4f electrons held in the core, so their moment and levels are left out. Its PAW file is pslibrary's, regenerated with an added f projector that was set by agreement with VASP.", "Pr's filled 4f level can really lie above the anions' bands, and narrow the gap greatly.", "The gap in r²SCAN+rVV10 is usually too narrow, unless a real 4f level lies inside it.", "With spin–orbit coupling a gap in r²SCAN+rVV10 is usually too narrow, so it needn't be nearer the real one than the gap without.", "The ground state's values with spin–orbit coupling are our DFT code's without it, plus the changes that VASP finds in r²SCAN, since our DFT code can't add it with our PAW files that hold 4f electrons in the core."], "caution": "The crystal's structure or ground state is in some doubt; see the notes after the results.", "values": {"electron_mass_mₑ": 1.0, "electron_masses_by_direction_mₑ": {"in the ab plane": 1.2, "along c": 0.87}, "electron_density_of_states_mass_mₑ": 1.9, "effective_density_of_conduction_states_at_300_K_per_cm3": 6.6e+19, "conduction_bottom_at": "Γ", "distance_to_the_next_conduction_band_eV": 0.11, "hole_mass_mₑ": 1.2, "hole_masses_by_direction_mₑ": {"in the ab plane": 0.95, "along c": 2.7}, "hole_density_of_states_mass_mₑ": 3.5, "effective_density_of_valence_states_at_300_K_per_cm3": 1.7e+20, "valence_top_at": "Γ", "distance_to_the_next_valence_band_eV": 0.0}, "structure": {"cell": {"a": 4.082, "c": 8.494}, "sites": [["Pr", "1a", 0, 0, 0], ["Pr", "1b", 0.5, 0.5, 0.281], ["O", "2c", 0.5, 0, 0.1423], ["I", "1a", 0, 0, 0.5035], ["Br", "1b", 0.5, 0.5, 0.8194]], "relaxed_in": "r²SCAN+rVV10", "starting_structure": "a calculated one from the Open Quantum Materials Database"}, "ground_state": {"method": "r²SCAN+rVV10", "program": "our DFT code", "energy_above_hull_meV_per_atom": 9, "magnetic_order_without_4f_moments": "none"}, "notes_on_the_results": {"notes": ["Two bands meet at the valence top, to within 5 meV.", "The remaining notes are on the crystal's structure and ground state.", "The ground state's band edges weren't searched for again with spin–orbit coupling, so its gap with that may be too wide."]}, "run_times": {"this_property": ["Our DFT code, r²SCAN+rVV10 single point with band energies, 3 runs (6 atoms, 64 k-points): from 9 s (bands at 1 k-point) to 15 s (bands at 151 k-points) on 4 vCPUs (Intel Xeon), summing to 35 s.", "Our DFT code, r²SCAN+rVV10 single point with band energies, 4 runs (6 atoms, 64 k-points): from 5 s (bands at 320 k-points) to 15 s (bands at 251 k-points) on 16 vCPUs, summing to 32 s.", "BoltzTraP2, band interpolation and Boltzmann transport (6 atoms, 5 bands, 678 irreducible k-points): 21 s on 4 vCPUs (AMD EPYC).", "Together these used 12 vCPU-minutes."]}}